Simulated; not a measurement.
{"formula": "Ag7CoF12", "space_group": "P-1", "property": "magnetic ground state among collinear orders", "method": {"name": "r²SCAN+U (U = 2.3 eV on Co)", "program": "dft", "known_error": "On oxides and halides with a U in our tests, it told rightly whether a magnet has a net moment or is an antiferromagnet in 158 of 184, missed measured ordered moments by 0.3 μB on average, and gave an order to 10 of 11 that really have none. Its competing phases and elements may have used any of our builds. Put on one zero, their energies agreed within 0.13 meV per atom in nine of ten, but about one magnetic run in fifty ended in another state."}, "notes": ["The moments are spins alone, and a site's is that within a sphere whose radius is about 0.4 of its atom's shortest bond.", "A label such as Ag4 counts that element's sites, in the structure's order.", "With a U, an order of the d orbitals can distort a crystal far more than it really does."], "caution": "Some of these results are doubtful; see the notes after them.", "values": {"magnetic_order": "ferrimagnetic", "kind_of_order_is_decided_in_this_method": false, "net_moment_μB_per_formula_unit": 2.0, "magnetisation_T": 0.084, "site_moments_μB": {"Ag4": -0.03, "Ag3": -0.11, "Ag2": -0.41, "Ag1": -0.06, "Co": 3.07, "F3": -0.1, "F6": -0.08, "F4": -0.09, "F2": 0.1, "F1": 0.09}, "list_of_orders": [{"order": "the ground state's order (spins opposed in none of the Ag2–Ag2 pairs at 3.09 Å, none at 3.63 Å and all of the Ag2–Co pairs at 3.71 Å)", "energy_meV_per_magnetic_atom": -130}, {"order": "spins opposed in all of the Ag2–Ag2 pairs at 3.09 Å, none at 3.63 Å and all of the Ag2–Co pairs at 3.71 Å", "energy_meV_per_magnetic_atom": -130}, {"order": "spins opposed in all of the Ag2–Ag2 pairs at 3.09 Å, all at 3.63 Å and all of the Ag2–Co pairs at 3.71 Å", "energy_meV_per_magnetic_atom": -126}, {"order": "parallel spins (2.2 μB on Co)", "energy_meV_per_magnetic_atom": 0}]}, "structure": {"cell": {"a": 5.446, "b": 7.065, "c": 8.216, "alpha": 71.45, "beta": 85.56, "gamma": 68.27}, "sites": [["Ag", "1a", 0, 0, 0], ["Ag", "2i", 0.2287, 0.51, 0.878], ["Ag", "2i", 0.2797, 0.4828, 0.3759], ["Ag", "2i", 0.4332, 0.0383, 0.7529], ["Co", "1b", 0, 0, 0.5], ["F", "2i", 0.1781, 0.8413, 0.3484], ["F", "2i", 0.2285, 0.1562, 0.4296], ["F", "2i", 0.2311, 0.4112, 0.6598], ["F", "2i", 0.257, 0.1932, 0.0301], ["F", "2i", 0.2576, 0.8003, 0.6928], ["F", "2i", 0.2668, 0.623, 0.085]], "relaxed_in": "r²SCAN+U (U = 2.3 eV on Co)", "starting_structure": "a calculated one from the Alexandria database"}, "ground_state": {"method": "r²SCAN+U", "program": "dft", "energy_above_hull_meV_per_atom": 8}, "notes_on_the_results": {"notes": ["By their coarse meshes of k-points, the list's energies can be several meV off.", "The crystal's relaxation moved far from the starting structure.", "The crystal's relaxation began in space group R-3 with 20 atoms in the primitive cell, and didn't keep that symmetry.", "The magnetic order is undecided, since the lowest states are too close to rank with confidence. One of them has opposed spins and no net moment, and the values are for another. Spins are parallel out to 3.63 Å, and opposed in all of the Ag2–Co pairs at 3.71 Å.", "This is the lowest state found from 28 collinear starts. The list's distances and energies, per magnetic atom, are from rougher runs with fewer k-points, on one structure close to the final one. With the two compared states relaxed and with the full k-points, this state lies 51 meV per magnetic atom below parallel spins. The list leaves out further states, from −2.0 up. The atoms that count as magnetic here are 2/7 of the Ag and all of the Co.", "The electrons with a U may settle in several states, and this is the lowest that a search found in this cell. The orbitals with a U have less symmetry than the starting structure, and the atoms were free to follow.", "The crystal has moments on Ag, which has no U, and in our tests on such compounds so narrow a gap in r²SCAN+U was typically a seventh of HSE06's."]}}